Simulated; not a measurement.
{"what": "The passage of one Ni atom through monolayer 1T-PtSe₂ with no defect.", "series": ["Metals through monolayer 1T-PtSe₂ with no defect (the metal changes)", "Ni through openings in monolayer 1T-PtSe₂ (the opening changes)", "Ni through sheets with no defect (the sheet changes)"], "method": "Plane-wave PAW DFT in our DFT code, with a smooth cutoff about 570 eV, Gaussian smearing of 0.01 eV, a dipole correction and a search for lower electronic states at each minimum and top. Structures, and every value that names no other method, are from r²SCAN+rVV10 on Γ alone, at its own lattice constant. The values of HSE06+rVV10, rev-vdW-DF2, RPBE are single points at those structures, and not their own minima or saddles. HSE06's rVV10 has our DFT code's own fitted damping. RPBE has no dispersion. Each value under energies includes the change that r²SCAN+rVV10 gave on a Γ-centred 3×3 k-mesh. The periodic cell is neutral, with one guest, and the sheet free-standing, with no substrate, metal film or field. Energies are static, with no zero-point or thermal terms, and with collinear spin and no spin–orbit coupling.", "search": "The learned potential PET-MAD-S 1.6 proposed the structures: it dropped the atom on up to ten spots of each face (or of one, where they're alike) and put it at 16 random places in the sheet, all within 2.4 Å of the cell's middle, and relaxed 13 ways through, of which 2 had their minima relaxed in DFT. The minima and tops given here were then relaxed in r²SCAN+rVV10, with every atom free and the cell fixed, the tops by a climbing elastic band. The atom was also dropped on any of the usual sites that those lacked in r²SCAN+rVV10 itself. The path is the lowest over all those hops, which may be joined through copies by symmetry. Hops that looked far lower than the highest weren't climbed. No path was tried on which the atom stays behind in place of one of the sheet's, so a lower route may exist. The landings and the path were chosen on the coarser k-mesh. In choosing the deepest minimum, one more within 0.15 eV of the lowest was also compared on the finer one.", "lab_check": "The barriers are unchecked, as we found no measured one for a metal's passage through a known opening. Against related measurements, mostly on supported sheets or bulk crystals, r²SCAN+rVV10 missed two of our marks. Taking a top under the free atom's energy plus 0.3 eV as passable, it gave 4 of 5 reported outcomes (3 of them inferred with DFT's help), but not the only one that was blocked, Au at bilayer silica. For K on graphene it gave a binding 46% (0.46 eV) stronger, and a height just over 7% lower, than those on graphite, against marks of 25% and 7%. It met our marks on 6 bond lengths in graphene's holes (1.2% off on average; 4 are EXAFS fits of N-doped carbon powders) and on adatoms' sites and magnetism (5 of 6 right, but not Co's site).", "known_errors": "The search can miss a lower path or minimum. A second one, with other random starts and twice the effort, moved 5 of 58 random cases' barriers by over 0.1 eV: one down by 0.4 eV (53%), and four up by 8 to 14%. Another learned potential led DFT to a barrier over 0.1 eV lower in 2 of 27 (by 4 to 5%), and to such a deeper minimum in 1 of 28 (by 7% of its binding). Cells about twice as large moved 10 barriers by 0.05 eV on average (1.5% of their mean, but 45% of the smallest), and their binding energies by up to 7%, though the cases that depend most on the k-mesh weren't among them. In 4 cases VASP, on the same structures, differed by up to 0.02 eV in the barrier (at most 8%) and up to 0.13 eV in the binding energy (29% of that one).", "definitions": "A minimum counts if the guest has pulled none of the sheet's atoms from its place, or else only where no other was found. A landing is the lowest such one that an atom dropped from that side relaxed into, which can lie within the sheet, or at which the proposed paths stopped at over 1.8 Å from the middle on that side, if the way from there has the same top. A barrier is the path's top over that landing, so it leaves out the energy to get away again afterwards. The binding energy is the free atom's and the empty sheet's, less that of the deepest minimum that counts, which needn't lie on the path. A height is over the sheet's middle plane, as that lies about the atom. The solid metal is fcc Ni.", "doubts": ["Some of these results are doubtful; see the notes after them."], "empty_sheet": {"cell": "Pt16Se32", "unstrained_lattice_constant_A": 3.684, "faces_are_alike": true, "widest_straight_channel_radius_to_the_nuclei_A": 1.22, "cell_moment_muB": {"r²SCAN+rVV10": 0.0, "HSE06+rVV10": 0.0, "rev-vdW-DF2": 0.0, "RPBE": 0.0}, "highest_filled_and_lowest_empty_level_from_the_upper_vacuum_eV": {"r²SCAN+rVV10": [-5.87, -4.3], "HSE06+rVV10": [-6.06, -4.14]}}, "free_atom_moment_muB": {"r²SCAN+rVV10": 2.0, "HSE06+rVV10": 2.0, "rev-vdW-DF2": 2.0, "RPBE": 2.0}, "energies": {"barrier_from_above_eV": {"r²SCAN+rVV10": 1.23, "HSE06+rVV10": 0.8, "rev-vdW-DF2": 1.28, "RPBE": 1.27}, "binding_energy_eV": {"r²SCAN+rVV10": 2.69, "HSE06+rVV10": 1.58, "rev-vdW-DF2": 2.85, "RPBE": 2.06}, "top_over_the_free_atom_eV": {"r²SCAN+rVV10": -1.47, "HSE06+rVV10": -0.78, "rev-vdW-DF2": -1.57, "RPBE": -0.79}, "deepest_minimum_over_the_solid_metal_eV": {"r²SCAN+rVV10": 2.15}, "top_over_the_solid_metal_eV": {"r²SCAN+rVV10": 3.38}}, "agreement": {"barrier_from_above": "The 4 functionals span 0.48 eV (39% of r²SCAN+rVV10's value), and agree on the sign.", "binding_energy": "The 4 functionals span 1.27 eV (47% of r²SCAN+rVV10's value), and agree on the sign.", "top_over_the_free_atom": "The 4 functionals span 0.79 eV (54% of r²SCAN+rVV10's value), and agree on the sign."}, "rates": {"about": "log₁₀ of the passages a second of an atom at the upper landing, by Arrhenius's law with an assumed, and not calculated, attempt frequency of 10¹³ per second. It leaves out getting away on the far side, and the atom's leaving by easier ways.", "at_100_C": {"r²SCAN+rVV10": -3.6, "HSE06+rVV10": 2.2, "rev-vdW-DF2": -4.3, "RPBE": -4.2, "spread_in_decades": 6.5}, "at_400_C": {"r²SCAN+rVV10": 3.8, "HSE06+rVV10": 7.0, "rev-vdW-DF2": 3.4, "RPBE": 3.5, "spread_in_decades": 3.6}}, "landing_from_above": {"height_A": 1.3, "nearest_neighbours_A": {"Se": [2.25, 2.25, 2.25, 2.6], "Pt": [2.6, 2.6, 2.6]}, "guest_hirshfeld_moment_muB": 0.0, "guest_bader_charge_e": 0.39, "largest_move_of_a_sheet_atom_A": 0.22, "cell_moment_muB": {"r²SCAN+rVV10": 0.0, "HSE06+rVV10": 0.0, "rev-vdW-DF2": 0.0, "RPBE": 0.0}, "highest_filled_and_lowest_empty_level_from_the_upper_vacuum_eV": {"r²SCAN+rVV10": [-5.2, -4.61], "HSE06+rVV10": [-5.45, -4.43]}}, "top_of_the_path": {"height_A": -0.0, "nearest_neighbours_A": {"Se": [2.26, 2.26], "Pt": [2.34, 2.34]}, "guest_hirshfeld_moment_muB": 0.85, "guest_bader_charge_e": 0.55, "sheet_bonds_opened": ["Pt–Se from 2.51 to 3.82 Å", "Pt–Se from 2.51 to 3.82 Å"], "largest_move_of_a_sheet_atom_A": 0.71, "cell_moment_muB": {"r²SCAN+rVV10": 0.0, "HSE06+rVV10": 0.0, "rev-vdW-DF2": 2.0, "RPBE": 0.0}, "highest_filled_and_lowest_empty_level_from_the_upper_vacuum_eV": {"r²SCAN+rVV10": [-5.36, -5.04], "HSE06+rVV10": [-5.64, -4.94]}, "energy_of_bending_the_sheet_alone_eV": 3.71}, "path": {"about": "From above to below, in r²SCAN+rVV10, without the finer mesh. Energies count from the landing from above, and the images' include the smearing's entropy.", "steps": [{"minimum_eV": 0.0, "height_A": 1.3, "nearest_neighbours_A": {"Se": [2.25, 2.25, 2.25, 2.6], "Pt": [2.6, 2.6, 2.6]}}, {"hop": "climbed", "top_eV": 0.9, "images_height_A": [1.3, 1.09, 0.67, -0.0, -0.57, -0.8, -1.26, -1.3], "images_eV": [0.0, 0.03, 0.24, 0.9, 0.29, 0.24, -0.06, 0.0], "images_cell_moment_muB": [0.0, 0.0, 0.0, 0.0, 0.0, 0.0, 0.0, 0.0], "its_dips_relaxed": [{"minimum_eV": -0.06, "height_A": -1.27, "nearest_neighbours_A": {"Se": [2.22, 2.31, 2.39, 2.61], "Pt": [2.47, 2.63, 2.72]}}]}, {"minimum_eV": 0.0, "height_A": -1.3, "nearest_neighbours_A": {"Se": [2.25, 2.25, 2.25, 2.6], "Pt": [2.6, 2.6, 2.6]}}], "higher_paths_tops_eV": [0.97]}, "structures": {"about": "Cartesian positions in Å, from r²SCAN+rVV10, of the guest and of 24 of the sheet's atoms about its way.", "cell": [[14.737, 0.0, 0.0], [-7.368, 12.763, 0.0], [0.0, 0.0, 17.0]], "empty": ["Pt -0.92 1.60 0.00", "Se 0.92 0.53 1.33", "Se -0.92 -0.53 -1.33", "Se -0.92 3.72 1.33", "Se -2.76 2.66 -1.33", "Pt 0.92 -1.60 0.00", "Se 2.76 -2.66 1.33", "Se 0.92 -3.72 -1.33", "Pt 2.76 1.60 0.00", "Se 4.61 0.53 1.33", "Se 2.76 -0.53 -1.32", "Pt 0.92 4.79 0.00", "Se 2.76 3.72 1.33", "Se 0.92 2.66 -1.33", "Pt 4.61 -1.60 0.00", "Se 4.61 2.66 -1.33", "Se -4.61 -2.66 1.32", "Pt -4.61 1.60 0.00", "Se -2.76 0.53 1.33", "Se -4.61 -0.53 -1.33", "Pt -0.92 -4.79 0.00", "Pt -2.76 -1.60 0.00", "Se -0.92 -2.66 1.33", "Se -2.76 -3.72 -1.33"], "landing_from_above": ["Ni -0.92 -0.53 1.45", "Pt -0.92 1.67 0.07", "Se 1.03 0.59 1.51", "Se -0.92 -0.53 -1.15", "Se -0.92 3.81 1.36", "Se -2.75 2.66 -1.32", "Pt 0.99 -1.63 0.07", "Se 2.84 -2.70 1.36", "Se 0.93 -3.71 -1.32", "Pt 2.77 1.60 -0.03", "Se 4.62 0.54 1.29", "Se 2.75 -0.55 -1.32", "Pt 0.92 4.80 -0.02", "Se 2.78 3.73 1.29", "Se 0.90 2.66 -1.32", "Pt 4.61 -1.60 -0.02", "Se 4.60 2.65 -1.38", "Se -4.68 -2.70 1.36", "Pt -4.62 1.60 -0.03", "Se -2.87 0.59 1.51", "Se -4.59 -0.55 -1.32", "Pt -0.92 -4.80 -0.03", "Pt -2.83 -1.63 0.07", "Se -0.92 -2.78 1.51", "Se -2.77 -3.71 -1.32"], "top_of_the_path": ["Ni 0.00 0.00 0.00", "Pt -1.24 1.92 -0.47", "Se 1.27 0.22 1.85", "Se -1.27 -0.22 -1.85", "Se -0.97 3.70 1.19", "Se -3.18 2.95 -1.67", "Pt 1.24 -1.92 0.47", "Se 3.18 -2.95 1.67", "Se 0.97 -3.70 -1.19", "Pt 2.72 1.49 0.16", "Se 4.66 0.50 1.45", "Se 2.80 -0.70 -1.06", "Pt 0.93 4.78 -0.02", "Se 2.72 3.69 1.36", "Se 0.95 2.66 -1.36", "Pt 4.73 -1.67 0.18", "Se 4.47 2.60 -1.27", "Se -4.47 -2.60 1.26", "Pt -4.73 1.67 -0.18", "Se -2.80 0.70 1.06", "Se -4.66 -0.50 -1.45", "Pt -0.93 -4.78 0.02", "Pt -2.72 -1.49 -0.16", "Se -0.95 -2.66 1.36", "Se -2.72 -3.69 -1.36"]}, "notes_on_the_results": {"doubts": ["The finer k-mesh moved r²SCAN+rVV10's barrier from 0.91 to 1.23 eV, so it probably depends on the cell's size too."]}, "run_times": ["relaxation with r²SCAN+rVV10 in our DFT code (3 atoms): 9 s on 8 vCPUs (AMD EPYC).", "starting structures, relaxed by the learned potential PET-MAD-S 1.6 (48 atoms): 30 s on 4 vCPUs (AMD EPYC).", "r²SCAN+rVV10 relaxations in our DFT code, with searches for lower electronic states, 11 runs (48 to 49 atoms): 60 to 1,118 s each on 16 vCPUs (AMD EPYC, AMD EPYC 9755, Intel Xeon).", "a search for resting places and paths, by the learned potential PET-MAD-S 1.6 (49 atoms): 451 s on 8 vCPUs (AMD EPYC).", "r²SCAN+rVV10 climbing elastic band in our DFT code, with a search for lower electronic states at its top, 5 runs (49 atoms): 851 to 3,904 s each on 16 vCPUs (AMD EPYC, Intel Xeon).", "single points in our DFT code, with searches for lower electronic states, by r²SCAN+rVV10, rev-vdW-DF2, RPBE, 6 runs (1 to 49 atoms): 315 to 1,477 s each on 16 vCPUs (AMD EPYC, Intel Xeon 6975P-C).", "HSE06+rVV10 single point in our DFT code, started from r²SCAN+rVV10's, with searches for lower electronic states, 4 runs (1 to 49 atoms): 28 to 64 s each on one H200.", "single points in our DFT code, with searches for lower electronic states, by r²SCAN+rVV10 (48 atoms): 253 s on 16 vCPUs (AMD EPYC).", "HSE06+rVV10 single point in our DFT code, started from r²SCAN+rVV10's, with searches for lower electronic states (48 atoms): 31 s on one H100.", "r²SCAN+rVV10 relaxation of the solid metal in our DFT code (1 atoms): 24 s on 8 vCPUs (AMD EPYC)."]}